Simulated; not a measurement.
{"formula": "UNiAl", "space_group": "P-62m", "property": "surface energy and work function", "of": {"face": "(1 1 -2 1)", "terminations": ["Al, with Ni at 0.11 Å beneath it as cut", "2 Ni, with 2 U at 0.18 Å beneath it as cut"]}, "method": {"name": "r²SCAN on a slab", "program": "dft", "known_error": "In our r²SCAN tests on four faces of Fe and Ni, work functions were 0.25 to 1.0 eV too low, and Fe's mean surface energy matched measurement; other magnets' are untested."}, "notes": ["The slab was started in the crystal's magnetic order, and no other was tried at the face.", "Its f electrons can settle in other orbitals than the crystal's, which isn't checked directly. In our tests that moved a metal's surface energy by about 0.1 J/m², and made an oxide's far too high.", "The surface stress is rough: in our test on one face of a metal, it went from 0.8 to 1.9 N/m with the mesh and the thickness.", "The moments are sizes, for each element's outermost atoms, however deep those lie. Each is within a sphere whose radius is about 0.4 of its atom's shortest bond, so a change in that bond at the face changes the value by that alone.", "The slab's two sides differ, so its energy and stress are their means, and any pair of numbers is in the order of the terminations.", "The slab is bare and stoichiometric. A learned potential (PET-OMat) chose its cut and starting positions, from which r²SCAN relaxed it, with its middle held. A reconstruction may have been missed, and no other thickness was tried.", "The values leave out spin–orbit coupling.", "The remaining notes are on the crystal's structure and ground state.", "A partly filled 5f shell has several states in r²SCAN, and a calculation can end in one that is up to 0.1 eV per atom above the lowest, with another gap and another ranking of the magnetic orders. In our tests, r²SCAN's volumes for metals with moments on uranium ran from 4% too small to 7% too large.", "DFT can miss strong correlation in the 5f bands of uranium, so the real states at the Fermi level may be quite different.", "r²SCAN can give a metal moments that are too large, or that the real one lacks, and can choose the wrong order."], "caution": "Some of these results are doubtful; see the notes after them.", "values": {"mean_surface_energy_J_per_m2": 1.51, "work_function_eV": [3.82, 3.29], "mean_tensile_surface_stress_averaged_over_directions_N_per_m": 1.5, "outer_atoms_move_out_from_slab_middle_A": [{"Al": -0.05}, {"Ni": -0.32}], "moment_within_spheres_of_topmost_atoms_μB": [{"U": 2.36}, {"U": 2.34}], "their_moment_within_spheres_in_the_crystal_μB": [{"U": 1.86}, {"U": 1.95}]}, "structure": {"cell": {"a": 6.767, "c": 3.985}, "sites": [["U", "3f", 0.4289, 0, 0], ["Ni", "1a", 0, 0, 0], ["Ni", "2d", "1/3", "2/3", 0.5], ["Al", "3g", 0.7688, 0, 0.5]], "relaxed_in": "r²SCAN", "starting_structure": "a calculated one from the Materials Project", "slab": {"atoms": 36, "thickness_A": 10.3, "surface_cell": {"a": 7.85, "b": 7.85, "gamma": 83.6}}}, "ground_state": {"method": "r²SCAN", "program": "dft", "energy_above_hull_meV_per_atom": 77, "magnetic_order": "antiferromagnetic"}, "notes_on_the_results": {"notes": ["Those differ slightly, which adds to the error of any difference between the runs, and can by itself fail a check.", "The cut breaks 14.7 U–Al (3.04 to 3.21 Å), 11.4 U–Ni (2.83 to 2.92 Å), 8.2 Ni–Al (2.53 to 2.68 Å), 6.5 U–U (3.48 to 3.49 Å) and 3.3 Al–Al (2.72 Å) bonds per nm², for the two new faces together.", "The remaining notes are on the crystal's structure and ground state.", "The ground state's moments on uranium are the spins alone, without the orbital moments that spin–orbit coupling brings. The real moments on uranium, and their order, may be quite different, and in many such metals they vanish.", "In its magnetic order, a distortion strains the crystal by up to 0.2% and shifts atoms by up to 0.01 Å, which is averaged out in the structure that is given.", "Spin–orbit coupling takes the ground state's density of states at the Fermi level from 0.52 to 0.71 per eV per atom. So large a change may come from a sharp peak, and is then unreliable."]}, "run_times": {"this_property": ["The learned potential PET-OMat, first guess at the structure, which DFT may not use (18 atoms): 10 s on 4 vCPUs (AMD EPYC).", "The learned potential PET-OMat, screening and relaxations of candidate slabs, 4 runs: from 37 s (at most 96 atoms, 1 face) to 2.8 min (at most 96 atoms, 9 faces) on 16 vCPUs (AMD EPYC), summing to 6.3 min.", "r²SCAN relaxation in a fixed cell, with its SCF unconverged, 3 runs (spin-polarised, cell with vacuum): from 22 min (36 atoms, 25 k-points) to 1.9 h (54 atoms, 24 k-points) on 16 vCPUs (Intel Xeon), summing to 3.2 h.", "r²SCAN relaxation in a fixed cell (36 atoms, 25 k-points, spin-polarised, cell with vacuum, 9 steps): 4.6 h on 32 vCPUs (Intel Xeon).", "r²SCAN single point, 5 runs (spin-polarised): from 4.4 min (18 atoms, 637 k-points) to 9.4 min (36 atoms, 49 k-points, cell with vacuum) on 16 vCPUs (Intel Xeon), summing to 32 min.", "r²SCAN relaxation in a fixed cell, 2 runs (36 atoms, 25 k-points, spin-polarised, cell with vacuum): 3.4 min (6 steps) and 14 min (5 steps) on 16 vCPUs.", "r²SCAN relaxation in a fixed cell, out of memory (54 atoms, 24 k-points, spin-polarised, cell with vacuum): 6 s on 32 vCPUs (Intel Xeon).", "Together these used 211 vCPU-hours.", "These runs were for 4 cuts of its faces together."]}}